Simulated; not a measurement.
{"formula": "Al2TiBr8", "space_group": "C2/c", "property": "refractive index and optical absorption", "method": {"name": "r²SCAN+U+rVV10 by independent particles, moved to HSE06's gap, without excitons, local fields, phonons or spin–orbit coupling", "program": "dft", "known_error": "We have no test on magnets, and in our tests on 54 other crystals with direct gaps over 1.2 eV, it missed the refractive index measured below the gap by 3% on average."}, "notes": ["In a magnet one shift for all transitions is crude, and those within an ion's own shell, which colour many such crystals, are missing. Local fields would lower the index and the absorption most for light polarised perpendicular to its chains.", "The onsets share the error of HSE06's gap. In our tests on 44 magnetic insulators of 3d metals, HSE06 missed the measured gap, mostly an edge of absorption, by 0.7 eV on average, and was usually too wide.", "Coordinates of k are in the reciprocal axes of the conventional cell.", "The remaining notes are on the crystal's structure and ground state.", "In our tests on five chlorides and bromides, the gap in r²SCAN with a U was up to 1.5 eV too narrow.", "r²SCAN+U+rVV10 can choose the wrong magnetic order, or give one to a crystal that really has none."], "structure": {"cell": {"a": 18.126, "b": 7.93, "c": 12.481, "beta": 131.56}, "sites": [["Al", "8f", 0.0896, 0.2552, 0.0332], ["Ti", "4e", 0, 1.0095, 0.25], ["Br", "8f", 0.0709, 0.2396, 0.6887], ["Br", "8f", 0.0896, 0.2594, 0.2209], ["Br", "8f", 0.1597, 0.0066, 0.0347], ["Br", "8f", 0.1692, 0.4878, 0.0515]], "relaxed_in": "r²SCAN+U+rVV10 (U = 1.4 eV on Ti)", "starting_structure": "a calculated one from the Materials Project"}, "values": {"refractive_index_at_long_wavelengths": 1.83, "electronic_permittivity": 3.35, "refractive_index_at_589_nm": 1.87, "refractive_index_at_589_nm_by_polarisation": {"nearly perpendicular to the bc plane": 1.84, "along b": 1.87, "at 3° from c": 1.89}, "birefringence_at_long_wavelengths": 0.036, "birefringence_at_589_nm": 0.042, "abbe_number": 32, "onset_of_direct_absorption_at_1_per_μm_eV": 4.28, "onset_above_band_gap_eV": 1.3, "onset_of_direct_absorption_at_10_per_μm_eV": 5.72, "direct_absorption_at_589_nm_per_μm": 0, "efficiency_of_an_ideal_solar_cell_0.5_μm_thick_by_direct_absorption_percent": 0.2}, "ground_state": {"method": "r²SCAN+U+rVV10", "program": "dft", "energy_above_hull_meV_per_atom": 0, "magnetic_order": "antiferromagnetic"}, "notes_on_the_results": {"notes": ["Every transition is moved up by 0.61 eV, which makes the least direct gap 3.03 eV, as in HSE06. The band gap in HSE06 is 2.98 eV, and without phonons nothing is absorbed between the two.", "The transition across r²SCAN+U+rVV10's least direct gap, at a point near k = (0.25, 0.33, −0.25), is forbidden or nearly so: its Kane energy 2|p|²/m is under 0.01 eV. No transition at that point up to 3.0 eV higher has a mean Kane energy of 1 eV.", "Direct absorption that is under 1 per μm, but can still matter in a thick piece, begins at the least direct gap of 3.03 eV.", "Some polarisation reaches 1 per μm at 3.89 eV, and at 4.76 eV all of them do, a spread of 0.86 eV. The first polarisation lies at 19° from c and the last nearly perpendicular to the bc plane, 65° apart. In between, the strongest absorption falls back to 0.56 per μm, at 4.64 eV.", "Sunlight (AM1.5G) offers 2.0 mA/cm² above the band gap of 2.98 eV, of which a film 500 nm thick on a mirror, with no reflection at its front, absorbs 0.1 by direct transitions. With only the radiative loss of a perfect absorber with that gap, a film's efficiency would be 0.2%."]}, "run_times": {"this_property": ["HSE06 single point with band energies (22 atoms, 16 k-points, bands at 4 k-points, spin-polarised): 72 s on 32 vCPUs (AMD EPYC).", "r²SCAN+U+rVV10 single point with independent-particle optics (22 atoms, 60 k-points, 30-point k-mesh for the optics, 201 bands, k·p interpolation between the k-points, spin-polarised): 2.2 min on 16 vCPUs (AMD EPYC).", "r²SCAN+U+rVV10 single point with independent-particle optics (22 atoms, 60 k-points, 1 k-point for the optics, 52 empty bands, spin-polarised): 2.7 min on 16 vCPUs (AMD EPYC).", "Together these used 2.0 vCPU-hours."]}}